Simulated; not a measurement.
{"formula": "CdTeO3", "space_group": "P2_1/c", "property": "electric field gradients and quadrupole couplings", "method": {"name": "r²SCAN", "program": "dft", "known_error": "In our tests on 74 crystals, 83 quadrupole couplings of various elements lay typically 10% from the measured ones, and within 25% four times in five, though small ones can be far off."}, "notes": ["The gradients are for atoms at rest. Vzz is the tensor's principal value of largest size. A coupling is the size of eQVzz/h, for the isotope's tabulated quadrupole moment Q (Stone, IAEA, INDC(NDS)-0833, 2021). A site's number counts its element's sites in the structure's order.", "Spin–orbit coupling is left out, which can move the gradients at and beside Te. In our tests it moved some heavy elements' by next to nothing, and Bi's in Bi₂Se₃ by over half.", "The remaining notes are on the crystal's structure and ground state.", "The gap in r²SCAN is typically 20 to 30% too narrow, by our tests."], "values": {"sites": {"Cd1": {"Vzz_1e21_V_per_m2": 5.22, "asymmetry": 0.63}, "Cd2": {"Vzz_1e21_V_per_m2": -5.46, "asymmetry": 0.62}, "Te1": {"Vzz_1e21_V_per_m2": -47.7, "asymmetry": 0.12}, "Te2": {"Vzz_1e21_V_per_m2": -46.2, "asymmetry": 0.22}, "O1": {"Vzz_1e21_V_per_m2": 8.58, "asymmetry": 0.27, "Vzz_axis": "towards a neighbouring Te", "isotope": "17O", "quadrupole_coupling_size_MHz": 5.31, "highest_NQR_line_MHz": 1.57}, "O2": {"Vzz_1e21_V_per_m2": 10.5, "asymmetry": 0.4, "Vzz_axis": "towards a neighbouring Te", "isotope": "17O", "quadrupole_coupling_size_MHz": 6.47, "highest_NQR_line_MHz": 1.89}, "O3": {"Vzz_1e21_V_per_m2": 10.2, "asymmetry": 0.48, "Vzz_axis": "towards a neighbouring Te", "isotope": "17O", "quadrupole_coupling_size_MHz": 6.33, "highest_NQR_line_MHz": 1.82}, "O4": {"Vzz_1e21_V_per_m2": 11.2, "asymmetry": 0.31, "Vzz_axis": "towards a neighbouring Te", "isotope": "17O", "quadrupole_coupling_size_MHz": 6.94, "highest_NQR_line_MHz": 2.04}, "O5": {"Vzz_1e21_V_per_m2": 9.78, "asymmetry": 0.31, "Vzz_axis": "towards a neighbouring Te", "isotope": "17O", "quadrupole_coupling_size_MHz": 6.05, "highest_NQR_line_MHz": 1.78}, "O6": {"Vzz_1e21_V_per_m2": 9.28, "asymmetry": 0.19, "Vzz_axis": "towards a neighbouring Te", "isotope": "17O", "quadrupole_coupling_size_MHz": 5.74, "highest_NQR_line_MHz": 1.71}}}, "structure": {"cell": {"a": 7.836, "b": 11.329, "c": 7.474, "beta": 113.82}, "sites": [["Cd", "4e", 0.0044, 0.2335, 0.479], ["Cd", "4e", 0.2692, 0.0071, 0.807], ["Te", "4e", 0.1653, 0.5008, 0.7609], ["Te", "4e", 0.4964, 0.744, 0.3747], ["O", "4e", 0.0047, 0.63, 0.7593], ["O", "4e", 0.0487, 0.5893, 0.3865], ["O", "4e", 0.1912, 0.0747, 0.4946], ["O", "4e", 0.299, 0.1817, 0.1623], ["O", "4e", 0.3006, 0.6693, 0.1662], ["O", "4e", 0.4898, 0.6256, 0.5535]], "relaxed_in": "r²SCAN", "starting_structure": "a calculated one from the Materials Project"}, "ground_state": {"method": "r²SCAN", "program": "dft", "energy_above_hull_meV_per_atom": 0, "magnetic_order": "none"}, "notes_on_the_results": {"notes": ["By Löwdin's projections, O2's p orbital along the axis of Vzz holds 1.50 electrons, and the two across it 1.81 each on average; O3's p orbital along the axis of Vzz holds 1.51 electrons, and the two across it 1.82 each on average; O4's p orbital along the axis of Vzz holds 1.48 electrons, and the two across it 1.81 each on average. These counts move charge from anions to cations, so they compare only between sites with like neighbours, and to about 0.03 electron. In our tests such counts followed large changes of a gradient, but not always those of about 10%."]}, "run_times": {"this_property": ["r²SCAN single point with electric field gradients (40 atoms, 72 k-points): 33 s on 16 vCPUs (Intel Xeon).", "r²SCAN single point (40 atoms, 72 k-points): 43 s on 16 vCPUs (AMD EPYC).", "Together these used 20 vCPU-minutes."]}}